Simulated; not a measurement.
{"material": "ZrGa₂ on AlGaSb₂(110)", "family": "metallic compounds on III–V and II–VI semiconductors", "design": {"semiconductor": "AlGaSb2", "face": "(110)", "contact": "ZrGa2"}, "name": "ZrGa₂ on AlGaSb₂(110)", "semiconductor": "AlGaSb2", "semiconductor_face": "(110)", "contact": "ZrGa2", "contact_structure": "relaxed from COD 1522709", "contact_space_group": "Cmmm", "spin": "none, so any magnetic order is left out", "terminating_element": null, "segregated_element": null, "method": "Periodic cells of alternating semiconductor and contact, each with two interfaces and its own orientation of the contact, which takes the strain. The learned potential PET-MAD chose each cell's endings and arrangement. Our DFT code then relaxed all but the semiconductor's middle in r²SCAN (PAW, 480 eV). A barrier joins r²SCAN's Fermi level to the bulk's HSE06 band edges through the electrostatic potential in that middle, with spin–orbit coupling in the valence edge. It and the interface energy are means of the cell's two interfaces. The interface energy is against the bulk semiconductor and the strained contact, whose strain energy is the learned potential's, at the chemical potentials given, which are in the middle of any range that is left free, and against the pure element for any added atoms. That with no reservoir has each cell at the potentials that favour it least, of those that the two crystals allow with the difference between the two mixed elements held as given. A relaxation has settled once its forces are under 0.12 eV/Å and the next step promises under 0.03 eV, or once they are under 0.35 eV/Å and two steps have gained under 0.03 eV.", "check_against_measurements": {"summary": "This method failed its comparison with measurements on such contacts. Against 47 published barriers of cleanly laid contacts on III–V crystals, nearly all pure metals and two on an antimony-covered face, it was 0.30 eV off (root mean square), and 0.19 eV too low on average. The difference between two contacts on one crystal was 0.22 eV off, which is worse than the 0.17 eV of predicting none, though the difference between two semiconductors under one metal did beat that. These compounds, the ordered alloys and interface energies are unchecked. So these values are this method's, and aren't known to be a real contact's.", "properties": {}}, "notes": ["every interface is clean and at 0 K; the search lets the outer 3 to 4 Å of each crystal mix, which for a reactive metal can take up most or all of the contact, as that may be only 11 Å thick", "the search is short and can miss the lowest arrangement, and the barriers have no image lowering or band bending", "the k-mesh is shifted to leave out the zone's centre, so states at a band's very edge aren't sampled; a negative barrier means that the Fermi level lies in the band, and its size is rough", "VASP supplied the band edges' small steps from the k-mesh to the true extrema, and the spin–orbit shift", "the two mixed elements' chemical potentials differ as the energies of formation of AlSb and GaSb do, or as nearly as the contact allows", "AlGaSb₂ is an ordered crystal, which stands for the alloy with equal parts", "a parent compound's calculated gap is 0.2 to 0.4 eV too narrow, so this crystal's is probably narrower than the real alloy's"], "electron_barrier_eV": 0.44, "hole_barrier_eV": 0.41, "hse06_band_gap_eV": 0.85, "interface_energy_J_per_m2": 1.0, "interface_energy_with_no_reservoir_J_per_m2": 1.07, "values_are": "means over the cells", "cells_without_a_result": 0, "barrier_standard_error_eV": 0.1, "barrier_standard_error_is": "from the 0.14 eV by which such a contact's cells usually scatter", "chemical_potentials_against_the_elements_eV": {"Al": -0.3, "Ga": -0.23, "Sb": -0.23, "Zr": -1.4}, "cells": [{"contact_face": "(130)", "contact_strains_percent": [-0.6, -0.9], "area_angstrom2": 107.2, "formula": "Al24Ga81Sb53Zr30", "electron_barrier_eV": 0.49, "hole_barrier_eV": 0.35, "interface_energy_J_per_m2": 1.0, "k_mesh": [4, 2, 1], "largest_force_eV_per_angstrom": 0.102, "relaxation_settled": true, "thickest_mixed_layer_angstrom": 0.0, "contact_atoms": 81, "contact_atoms_over_3.6_angstrom_from_the_semiconductors": 50, "structure_from_the_learned_potential": {"lattice_angstrom": [[8.716, 0.0, 0.0], [0.0, 12.304, 0.0], [-1.421, -3.598, 42.443]], "species": ["Zr", "Zr", "Zr", "Ga", "Ga", "Ga", "Zr", "Zr", "Zr", "Ga", "Ga", "Ga", "Ga", "Ga", "Ga", "Ga", "Ga", "Ga", "Zr", "Zr", "Zr", "Ga", "Zr", "Zr", "Ga", "Ga", "Zr", "Ga", "Ga", "Ga", "Sb", "Ga", "Sb", "Ga", "Sb", "Sb", "Sb", "Sb", "Al", "Al", "Al", "Sb", "Sb", "Al", "Ga", "Ga", "Sb", "Sb", "Sb", "Ga", "Sb", "Ga", "Sb", "Al", "Sb", "Al", "Sb", "Al", "Sb", "Al", "Ga", "Sb", "Ga", "Sb", "Ga", "Sb", "Ga", "Sb", "Sb", "Al", "Sb", "Al", "Sb", "Al", "Sb", "Al", "Ga", "Sb", "Ga", "Sb", "Ga", "Sb", "Ga", "Sb", "Sb", "Al", "Sb", "Al", "Sb", "Al", "Sb", "Al", "Ga", "Sb", "Ga", "Sb", "Ga", "Sb", "Ga", "Sb", "Sb", "Al", "Al", "Sb", "Sb", "Al", "Sb", "Al", "Ga", "Sb", "Sb", "Ga", "Ga", "Sb", "Ga", "Sb", "Al", "Sb", "Al", "Sb", "Sb", "Al", "Sb", "Al", "Sb", "Sb", "Ga", "Ga", "Sb", "Sb", "Sb", "Ga", "Ga", "Ga", "Ga", "Zr", "Ga", "Ga", "Zr", "Zr", "Zr", "Zr", "Zr", "Ga", "Ga", "Ga", "Ga", "Ga", "Ga", "Ga", "Ga", "Ga", "Zr", "Zr", "Zr", "Ga", "Ga", "Ga", "Zr", "Zr", "Zr", "Ga", "Ga", "Ga", "Ga", "Ga", "Ga", "Ga", "Ga", "Ga", "Zr", "Zr", "Zr", "Ga", "Ga", "Ga", "Zr", "Zr", "Zr", "Ga", "Ga", "Ga", "Ga", "Ga", "Ga", "Ga", "Ga", "Ga"], "cartesian_positions_angstrom": [[4.918, 4.01, -17.298], [4.923, 8.109, -17.274], [4.912, 12.139, -17.239], [7.669, 12.237, -17.149], [7.683, 3.987, -17.151], [7.676, 8.112, -17.133], [1.714, 8.118, -16.94], [1.708, 3.978, -16.892], [1.685, 12.19, -16.862], [3.316, 1.907, -15.752], [0.317, 6.071, -15.661], [3.313, 6.039, -15.723], [0.234, 10.168, -15.645], [5.984, 1.952, -15.629], [0.287, 1.949, -15.607], [3.316, 10.171, -15.563], [5.96, 10.099, -15.533], [5.99, 6.048, -15.526], [7.557, 4.048, -14.403], [7.471, 12.206, -14.381], [7.598, 8.07, -14.37], [1.652, 8.386, -14.2], [4.314, 3.903, -14.113], [4.382, 7.973, -14.014], [1.57, 4.071, -13.889], [1.559, 11.98, -13.837], [4.286, 12.357, -13.814], [0.112, 1.942, -12.962], [5.961, 10.225, -12.913], [8.735, 5.854, -12.386], [6.181, 2.139, -12.372], [8.44, 11.115, -12.16], [2.691, 2.022, -12.178], [4.33, 5.85, -12.076], [2.149, 7.532, -11.798], [6.433, 7.686, -11.747], [4.364, 10.955, -10.11], [8.698, 4.616, -9.918], [6.522, 3.078, -9.829], [2.301, 9.284, -9.76], [2.216, 3.142, -9.776], [4.384, 4.672, -9.689], [0.027, 10.651, -9.629], [6.424, 9.319, -9.621], [4.347, 12.237, -7.731], [0.021, 6.116, -7.686], [6.5, 1.534, -7.656], [2.206, 1.546, -7.645], [2.197, 7.689, -7.618], [8.716, 0.089, -7.583], [6.554, 7.664, -7.562], [4.371, 6.205, -7.548], [8.716, 10.772, -5.448], [6.537, 9.228, -5.448], [8.716, 4.62, -5.448], [6.537, 3.076, -5.448], [4.358, 10.772, -5.448], [2.179, 9.228, -5.448], [4.358, 4.62, -5.448], [2.179, 3.076, -5.448], [8.716, 0.0, -3.269], [6.537, 7.684, -3.269], [8.716, 6.152, -3.269], [6.537, 1.532, -3.269], [4.358, 0.0, -3.269], [2.179, 7.684, -3.269], [4.358, 6.152, -3.269], [2.179, 1.532, -3.269], [8.716, 10.772, -1.09], [6.537, 9.228, -1.09], [8.716, 4.62, -1.09], [6.537, 3.076, -1.09], [4.358, 10.772, -1.09], [2.179, 9.228, -1.09], [4.358, 4.62, -1.09], [2.179, 3.076, -1.09], [8.716, 0.0, 1.09], [6.537, 7.684, 1.09], [8.716, 6.152, 1.09], [6.537, 1.532, 1.09], [4.358, 0.0, 1.09], [2.179, 7.684, 1.09], [4.358, 6.152, 1.09], [2.179, 1.532, 1.09], [8.716, 10.772, 3.269], [6.537, 9.228, 3.269], [8.716, 4.62, 3.269], [6.537, 3.076, 3.269], [4.358, 10.772, 3.269], [2.179, 9.228, 3.269], [4.358, 4.62, 3.269], [2.179, 3.076, 3.269], [8.716, 0.0, 5.448], [6.537, 7.684, 5.448], [8.716, 6.152, 5.448], [6.537, 1.532, 5.448], [4.358, 0.0, 5.448], [2.179, 7.684, 5.448], [4.358, 6.152, 5.448], [2.179, 1.532, 5.448], [4.348, 4.567, 7.584], [2.152, 9.261, 7.59], [6.552, 9.259, 7.591], [0.027, 4.566, 7.604], [4.356, 10.779, 7.634], [6.549, 3.068, 7.634], [8.71, 10.822, 7.679], [2.183, 3.007, 7.683], [4.345, 6.177, 9.68], [6.567, 7.609, 9.676], [2.138, 7.642, 9.698], [4.411, 0.064, 9.784], [8.706, 6.06, 9.796], [6.549, 1.605, 9.879], [8.695, 0.046, 9.91], [2.197, 1.532, 9.95], [2.177, 9.447, 11.618], [4.288, 4.699, 11.861], [6.605, 9.121, 11.819], [4.487, 10.731, 11.85], [8.714, 4.563, 12.022], [6.44, 3.156, 12.064], [8.661, 10.779, 12.095], [2.198, 3.067, 12.178], [6.7, 7.488, 13.996], [2.496, 8.413, 14.013], [4.762, 5.744, 14.252], [8.592, 5.612, 14.488], [5.824, 2.46, 14.634], [5.361, 10.864, 14.754], [2.198, 2.455, 14.824], [8.492, 10.919, 14.905], [2.51, 10.872, 15.295], [2.371, 6.154, 15.297], [7.064, 0.509, 16.186], [4.364, 8.446, 16.251], [6.952, 4.422, 16.224], [7.092, 8.909, 16.218], [4.239, 0.673, 16.39], [4.182, 4.316, 16.496], [1.07, 8.675, 16.637], [1.053, 0.45, 16.729], [0.961, 4.382, 16.76], [8.274, 6.582, 17.81], [2.64, 10.634, 17.892], [2.553, 6.549, 17.902], [8.164, 2.426, 17.931], [5.253, 10.663, 17.972], [5.217, 6.495, 18.032], [8.343, 10.68, 18.002], [2.518, 2.438, 18.103], [5.213, 2.449, 18.255], [6.86, 8.585, 19.134], [6.858, 4.54, 19.196], [6.852, 0.359, 19.22], [0.896, 8.579, 19.424], [0.877, 0.429, 19.497], [0.87, 4.525, 19.504], [3.648, 8.612, 19.608], [3.636, 0.327, 19.648], [3.63, 4.532, 19.672], [5.296, 6.568, 20.753], [5.3, 10.622, 20.754], [5.271, 2.436, 20.838], [2.228, 6.561, 20.959], [2.199, 10.635, 20.952], [2.223, 2.445, 20.944], [7.962, 6.563, 20.952], [7.955, 10.625, 20.984], [7.949, 2.448, 20.969], [0.818, 8.583, 22.25], [0.826, 0.394, 22.276], [0.819, 4.507, 22.274], [3.563, 8.62, 22.404], [3.576, 0.418, 22.395], [3.572, 4.482, 22.41], [6.306, 8.6, 22.51], [6.32, 0.368, 22.521], [6.321, 4.514, 22.513], [7.896, 6.566, 23.783], [7.911, 10.631, 23.779], [7.905, 2.439, 23.779], [4.916, 6.552, 23.83], [4.891, 10.636, 23.859], [4.94, 2.453, 23.864], [1.859, 6.552, 24.025], [1.871, 10.62, 24.002], [1.87, 2.454, 24.008]]}, "structure_relaxed_in_r2scan": {"lattice_angstrom": [[8.716, 0.0, 0.0], [0.0, 12.304, 0.0], [-1.416, -3.572, 42.452]], "species": ["Zr", "Zr", "Zr", "Ga", "Ga", "Ga", "Zr", "Zr", "Zr", "Ga", "Ga", "Ga", "Ga", "Ga", "Ga", "Ga", "Ga", "Ga", "Zr", "Zr", "Zr", "Ga", "Zr", "Zr", "Ga", "Ga", "Zr", "Ga", "Ga", "Ga", "Sb", "Ga", "Sb", "Ga", "Sb", "Sb", "Sb", "Sb", "Al", "Al", "Al", "Sb", "Sb", "Al", "Ga", "Ga", "Sb", "Sb", "Sb", "Ga", "Sb", "Ga", "Sb", "Al", "Sb", "Al", "Sb", "Al", "Sb", "Al", "Ga", "Sb", "Ga", "Sb", "Ga", "Sb", "Ga", "Sb", "Sb", "Al", "Sb", "Al", "Sb", "Al", "Sb", "Al", "Ga", "Sb", "Ga", "Sb", "Ga", "Sb", "Ga", "Sb", "Sb", "Al", "Sb", "Al", "Sb", "Al", "Sb", "Al", "Ga", "Sb", "Ga", "Sb", "Ga", "Sb", "Ga", "Sb", "Sb", "Al", "Al", "Sb", "Sb", "Al", "Sb", "Al", "Ga", "Sb", "Sb", "Ga", "Ga", "Sb", "Ga", "Sb", "Al", "Sb", "Al", "Sb", "Sb", "Al", "Sb", "Al", "Sb", "Sb", "Ga", "Ga", "Sb", "Sb", "Sb", "Ga", "Ga", "Ga", "Ga", "Zr", "Ga", "Ga", "Zr", "Zr", "Zr", "Zr", "Zr", "Ga", "Ga", "Ga", "Ga", "Ga", "Ga", "Ga", "Ga", "Ga", "Zr", "Zr", "Zr", "Ga", "Ga", "Ga", "Zr", "Zr", "Zr", "Ga", "Ga", "Ga", "Ga", "Ga", "Ga", "Ga", "Ga", "Ga", "Zr", "Zr", "Zr", "Ga", "Ga", "Ga", "Zr", "Zr", "Zr", "Ga", "Ga", "Ga", "Ga", "Ga", "Ga", "Ga", "Ga", "Ga"], "cartesian_positions_angstrom": [[4.916, 3.975, -17.298], [4.944, 8.07, -17.246], [4.914, 12.129, -17.217], [7.655, 12.191, -17.147], [7.672, 3.949, -17.169], [7.674, 8.073, -17.124], [1.727, 8.105, -16.996], [1.706, 3.954, -16.927], [1.674, 12.129, -16.924], [3.308, 1.87, -15.741], [0.304, 6.023, -15.732], [3.32, 6.018, -15.746], [0.214, 10.129, -15.649], [5.976, 1.93, -15.622], [0.351, 1.9, -15.601], [3.358, 10.164, -15.58], [6.017, 10.056, -15.512], [5.999, 5.99, -15.51], [7.574, 3.974, -14.42], [7.468, 12.214, -14.372], [7.639, 7.958, -14.311], [1.719, 8.305, -14.305], [4.326, 3.924, -14.118], [4.413, 7.953, -14.034], [1.588, 4.051, -13.957], [1.571, 11.852, -13.967], [4.267, 12.309, -13.727], [0.167, 1.87, -12.91], [5.998, 10.215, -12.895], [8.665, 5.745, -12.348], [6.175, 2.124, -12.383], [8.456, 11.309, -12.11], [2.717, 2.034, -12.161], [4.255, 5.897, -12.053], [2.015, 7.541, -11.834], [6.384, 7.745, -11.708], [4.344, 10.992, -10.124], [8.684, 4.618, -9.867], [6.513, 3.056, -9.83], [2.293, 9.291, -9.784], [2.218, 3.16, -9.771], [4.387, 4.691, -9.688], [0.026, 10.686, -9.625], [6.408, 9.368, -9.603], [4.321, 12.238, -7.724], [0.018, 6.147, -7.663], [6.484, 1.52, -7.647], [2.195, 1.556, -7.64], [2.202, 7.697, -7.634], [8.712, 0.091, -7.578], [6.546, 7.68, -7.568], [4.374, 6.202, -7.546], [8.716, 10.772, -5.448], [6.537, 9.228, -5.448], [8.716, 4.62, -5.448], [6.537, 3.076, -5.448], [4.358, 10.772, -5.448], [2.179, 9.228, -5.448], [4.358, 4.62, -5.448], [2.179, 3.076, -5.448], [8.716, 0.0, -3.269], [6.537, 7.684, -3.269], [8.716, 6.152, -3.269], [6.537, 1.532, -3.269], [4.358, 0.0, -3.269], [2.179, 7.684, -3.269], [4.358, 6.152, -3.269], [2.179, 1.532, -3.269], [8.716, 10.772, -1.09], [6.537, 9.228, -1.09], [8.716, 4.62, -1.09], [6.537, 3.076, -1.09], [4.358, 10.772, -1.09], [2.179, 9.228, -1.09], [4.358, 4.62, -1.09], [2.179, 3.076, -1.09], [8.716, 0.0, 1.09], [6.537, 7.684, 1.09], [8.716, 6.152, 1.09], [6.537, 1.532, 1.09], [4.358, 0.0, 1.09], [2.179, 7.684, 1.09], [4.358, 6.152, 1.09], [2.179, 1.532, 1.09], [8.716, 10.772, 3.269], [6.537, 9.228, 3.269], [8.716, 4.62, 3.269], [6.537, 3.076, 3.269], [4.358, 10.772, 3.269], [2.179, 9.228, 3.269], [4.358, 4.62, 3.269], [2.179, 3.076, 3.269], [8.716, 0.0, 5.448], [6.537, 7.684, 5.448], [8.716, 6.152, 5.448], [6.537, 1.532, 5.448], [4.358, 0.0, 5.448], [2.179, 7.684, 5.448], [4.358, 6.152, 5.448], [2.179, 1.532, 5.448], [4.349, 4.581, 7.582], [2.154, 9.264, 7.594], [6.561, 9.257, 7.601], [0.028, 4.574, 7.6], [4.362, 10.783, 7.629], [6.549, 3.075, 7.639], [8.712, 10.835, 7.68], [2.187, 3.018, 7.679], [4.355, 6.191, 9.667], [6.583, 7.603, 9.684], [2.144, 7.642, 9.7], [4.411, 0.067, 9.77], [8.723, 6.06, 9.785], [6.548, 1.607, 9.886], [8.7, 0.059, 9.908], [2.203, 1.538, 9.944], [2.173, 9.456, 11.608], [4.306, 4.725, 11.842], [6.625, 9.119, 11.823], [4.489, 10.719, 11.823], [8.742, 4.568, 12.003], [6.461, 3.175, 12.07], [8.658, 10.809, 12.091], [2.228, 3.072, 12.172], [6.726, 7.512, 14.02], [2.392, 8.426, 14.02], [4.764, 5.762, 14.238], [8.594, 5.624, 14.461], [5.802, 2.463, 14.648], [5.264, 10.856, 14.741], [2.19, 2.44, 14.827], [8.512, 10.92, 14.901], [2.496, 10.876, 15.312], [2.398, 6.188, 15.312], [7.051, 0.456, 16.225], [4.329, 8.444, 16.253], [6.941, 4.454, 16.283], [7.037, 8.921, 16.279], [4.254, 0.697, 16.384], [4.18, 4.346, 16.498], [1.034, 8.639, 16.632], [1.064, 0.469, 16.708], [0.953, 4.382, 16.717], [8.252, 6.567, 17.88], [2.614, 10.622, 17.896], [2.569, 6.544, 17.886], [8.162, 2.419, 17.914], [5.215, 10.662, 17.995], [5.233, 6.501, 18.057], [8.357, 10.681, 17.997], [2.494, 2.445, 18.089], [5.227, 2.453, 18.25], [6.846, 8.608, 19.162], [6.867, 4.514, 19.237], [6.849, 0.346, 19.212], [0.896, 8.577, 19.436], [0.881, 0.401, 19.493], [0.886, 4.518, 19.491], [3.629, 8.588, 19.596], [3.622, 0.366, 19.617], [3.63, 4.517, 19.659], [5.286, 6.571, 20.758], [5.266, 10.624, 20.761], [5.268, 2.43, 20.85], [2.233, 6.555, 20.982], [2.216, 10.63, 20.936], [2.215, 2.439, 20.953], [7.952, 6.568, 20.972], [7.932, 10.624, 20.99], [7.934, 2.433, 20.994], [0.821, 8.6, 22.253], [0.816, 0.38, 22.264], [0.809, 4.495, 22.264], [3.565, 8.608, 22.4], [3.577, 0.395, 22.392], [3.572, 4.472, 22.421], [6.31, 8.596, 22.519], [6.335, 0.358, 22.521], [6.331, 4.523, 22.51], [7.913, 6.565, 23.743], [7.928, 10.63, 23.75], [7.923, 2.437, 23.752], [4.903, 6.551, 23.845], [4.888, 10.634, 23.859], [4.95, 2.44, 23.864], [1.891, 6.553, 24.004], [1.879, 10.628, 23.996], [1.895, 2.454, 23.983]]}}, {"contact_face": "(010)", "contact_strains_percent": [5.6, 2.9], "area_angstrom2": 107.2, "formula": "Al24Ga100Sb52Zr36", "electron_barrier_eV": 0.38, "hole_barrier_eV": 0.47, "interface_energy_J_per_m2": 0.99, "k_mesh": [4, 2, 1], "largest_force_eV_per_angstrom": 0.062, "relaxation_settled": true, "thickest_mixed_layer_angstrom": 0.0, "contact_atoms": 108, "contact_atoms_over_3.6_angstrom_from_the_semiconductors": 84, "structure_from_the_learned_potential": {"lattice_angstrom": [[8.716, 0.0, 0.0], [0.0, 12.304, 0.0], [-4.383, 6.143, 47.126]], "species": ["Ga", "Ga", "Ga", "Ga", "Ga", "Ga", "Ga", "Ga", "Ga", "Ga", "Ga", "Ga", "Zr", "Zr", "Zr", "Zr", "Ga", "Ga", "Zr", "Zr", "Ga", "Ga", "Ga", "Ga", "Ga", "Ga", "Ga", "Ga", "Sb", "Sb", "Sb", "Sb", "Sb", "Sb", "Sb", "Sb", "Al", "Al", "Al", "Al", "Sb", "Sb", "Ga", "Ga", "Ga", "Ga", "Sb", "Sb", "Sb", "Al", "Sb", "Al", "Sb", "Al", "Sb", "Al", "Ga", "Sb", "Ga", "Sb", "Ga", "Sb", "Ga", "Sb", "Sb", "Al", "Sb", "Al", "Sb", "Al", "Sb", "Al", "Ga", "Sb", "Ga", "Sb", "Ga", "Sb", "Ga", "Sb", "Sb", "Al", "Sb", "Al", "Sb", "Al", "Sb", "Al", "Ga", "Sb", "Ga", "Sb", "Ga", "Sb", "Ga", "Sb", "Sb", "Sb", "Al", "Al", "Sb", "Sb", "Al", "Al", "Ga", "Ga", "Sb", "Sb", "Ga", "Ga", "Sb", "Sb", "Al", "Al", "Sb", "Sb", "Al", "Al", "Sb", "Sb", "Sb", "Sb", "Sb", "Sb", "Ga", "Ga", "Ga", "Ga", "Ga", "Ga", "Ga", "Ga", "Zr", "Zr", "Ga", "Ga", "Zr", "Zr", "Zr", "Zr", "Ga", "Ga", "Ga", "Ga", "Ga", "Ga", "Ga", "Ga", "Ga", "Ga", "Ga", "Ga", "Zr", "Zr", "Zr", "Zr", "Zr", "Zr", "Ga", "Ga", "Ga", "Ga", "Ga", "Ga", "Ga", "Ga", "Ga", "Ga", "Ga", "Ga", "Zr", "Zr", "Zr", "Zr", "Zr", "Zr", "Ga", "Ga", "Ga", "Ga", "Ga", "Ga", "Ga", "Ga", "Ga", "Ga", "Ga", "Ga", "Zr", "Zr", "Zr", "Zr", "Zr", "Zr", "Ga", "Ga", "Ga", "Ga", "Ga", "Ga", "Ga", "Ga", "Ga", "Ga", "Ga", "Ga", "Zr", "Zr", "Zr", "Zr", "Zr", "Zr"], "cartesian_positions_angstrom": [[1.239, 9.867, -16.242], [5.598, 9.867, -16.24], [1.225, 5.721, -16.213], [3.294, 7.793, -16.24], [7.655, 7.794, -16.238], [5.584, 5.723, -16.21], [3.482, 11.895, -16.17], [7.837, 11.894, -16.171], [1.334, 1.637, -16.137], [5.691, 1.634, -16.132], [3.452, 3.662, -16.083], [7.802, 3.659, -16.079], [7.721, 5.804, -14.317], [3.357, 5.804, -14.316], [3.386, 9.808, -14.307], [7.741, 9.811, -14.306], [5.505, 7.842, -14.305], [1.146, 7.844, -14.304], [3.583, 1.598, -14.22], [7.949, 1.591, -14.218], [1.302, 11.736, -14.142], [5.656, 11.741, -14.127], [1.267, 3.772, -13.967], [5.625, 3.778, -13.966], [3.599, 11.78, -12.213], [7.992, 11.791, -12.208], [5.079, 5.922, -12.102], [0.724, 5.923, -12.101], [5.912, 1.687, -12.025], [1.559, 1.672, -12.011], [7.177, 7.807, -12.005], [2.82, 7.808, -12.004], [4.336, 10.79, -9.816], [8.694, 10.784, -9.811], [0.028, 4.649, -9.805], [4.386, 4.65, -9.804], [6.52, 3.107, -9.802], [2.163, 3.107, -9.798], [6.543, 9.224, -9.785], [2.19, 9.223, -9.781], [6.591, 1.542, -7.644], [2.233, 1.541, -7.641], [0.047, 12.319, -7.626], [4.406, 12.318, -7.626], [8.675, 6.156, -7.619], [4.318, 6.157, -7.618], [6.491, 7.681, -7.624], [2.133, 7.68, -7.623], [8.716, 10.772, -5.448], [6.537, 9.228, -5.448], [8.716, 4.62, -5.448], [6.537, 3.076, -5.448], [4.358, 10.772, -5.448], [2.179, 9.228, -5.448], [4.358, 4.62, -5.448], [2.179, 3.076, -5.448], [8.716, 0.0, -3.269], [6.537, 7.684, -3.269], [8.716, 6.152, -3.269], [6.537, 1.532, -3.269], [4.358, 0.0, -3.269], [2.179, 7.684, -3.269], [4.358, 6.152, -3.269], [2.179, 1.532, -3.269], [8.716, 10.772, -1.09], [6.537, 9.228, -1.09], [8.716, 4.62, -1.09], [6.537, 3.076, -1.09], [4.358, 10.772, -1.09], [2.179, 9.228, -1.09], [4.358, 4.62, -1.09], [2.179, 3.076, -1.09], [8.716, 0.0, 1.09], [6.537, 7.684, 1.09], [8.716, 6.152, 1.09], [6.537, 1.532, 1.09], [4.358, 0.0, 1.09], [2.179, 7.684, 1.09], [4.358, 6.152, 1.09], [2.179, 1.532, 1.09], [8.716, 10.772, 3.269], [6.537, 9.228, 3.269], [8.716, 4.62, 3.269], [6.537, 3.076, 3.269], [4.358, 10.772, 3.269], [2.179, 9.228, 3.269], [4.358, 4.62, 3.269], [2.179, 3.076, 3.269], [8.716, 0.0, 5.448], [6.537, 7.684, 5.448], [8.716, 6.152, 5.448], [6.537, 1.532, 5.448], [4.358, 0.0, 5.448], [2.179, 7.684, 5.448], [4.358, 6.152, 5.448], [2.179, 1.532, 5.448], [8.713, 10.753, 7.62], [4.355, 10.754, 7.619], [6.533, 3.08, 7.617], [2.175, 3.08, 7.618], [4.359, 4.616, 7.634], [0.001, 4.616, 7.634], [6.538, 9.218, 7.626], [2.179, 9.218, 7.627], [8.669, 12.293, 9.786], [4.31, 12.293, 9.786], [6.486, 1.516, 9.785], [2.127, 1.517, 9.785], [4.403, 6.156, 9.812], [0.045, 6.156, 9.811], [6.588, 7.683, 9.82], [2.229, 7.683, 9.821], [6.547, 3.046, 11.95], [2.188, 3.046, 11.951], [4.37, 10.791, 11.98], [0.012, 10.791, 11.979], [2.143, 9.248, 11.975], [6.502, 9.249, 11.973], [4.337, 4.61, 11.992], [8.695, 4.612, 11.993], [7.191, 1.634, 14.172], [2.832, 1.634, 14.172], [5.876, 7.818, 14.188], [1.516, 7.821, 14.191], [5.086, 12.045, 14.28], [0.728, 12.045, 14.28], [3.647, 5.635, 14.376], [7.996, 5.632, 14.378], [1.232, 9.918, 16.139], [5.591, 9.917, 16.139], [1.278, 5.581, 16.326], [5.637, 5.58, 16.329], [3.547, 7.724, 16.394], [7.904, 7.726, 16.395], [5.479, 1.689, 16.467], [1.121, 1.689, 16.467], [3.366, 3.654, 16.481], [7.725, 3.653, 16.482], [7.69, 11.948, 16.487], [3.332, 11.948, 16.487], [3.412, 9.804, 18.245], [7.771, 9.805, 18.246], [5.658, 7.777, 18.314], [1.299, 7.776, 18.313], [7.809, 5.732, 18.351], [3.45, 5.732, 18.352], [3.269, 1.635, 18.407], [7.626, 1.634, 18.407], [1.198, 11.872, 18.379], [5.557, 11.872, 18.379], [5.574, 3.702, 18.419], [1.216, 3.702, 18.419], [7.779, 3.692, 20.264], [3.421, 3.692, 20.264], [7.809, 7.799, 20.208], [3.451, 7.799, 20.208], [7.77, 11.833, 20.23], [3.411, 11.833, 20.229], [5.617, 5.746, 20.604], [1.259, 5.746, 20.604], [5.613, 9.822, 20.605], [1.254, 9.822, 20.604], [5.6, 1.606, 20.614], [1.242, 1.606, 20.614], [5.611, 3.676, 22.433], [1.253, 3.676, 22.433], [5.618, 7.779, 22.421], [1.259, 7.779, 22.421], [5.609, 11.869, 22.426], [1.251, 11.869, 22.426], [7.793, 5.731, 22.764], [3.434, 5.731, 22.764], [7.791, 9.819, 22.762], [3.433, 9.819, 22.762], [7.788, 1.614, 22.765], [3.43, 1.614, 22.765], [7.804, 7.775, 24.648], [3.446, 7.775, 24.648], [7.797, 11.87, 24.649], [3.439, 11.87, 24.649], [7.799, 3.672, 24.649], [3.441, 3.672, 24.649], [5.613, 5.724, 24.649], [1.255, 5.724, 24.65], [5.612, 9.829, 24.649], [1.254, 9.829, 24.65], [5.608, 1.625, 24.65], [1.25, 1.625, 24.65], [7.793, 5.732, 26.535], [3.435, 5.732, 26.535], [7.792, 9.818, 26.537], [3.434, 9.818, 26.537], [7.788, 1.617, 26.534], [3.43, 1.617, 26.534], [5.619, 7.778, 26.883], [1.261, 7.778, 26.883], [5.61, 11.868, 26.876], [1.252, 11.868, 26.876], [5.612, 3.676, 26.87], [1.253, 3.677, 26.869], [5.618, 5.744, 28.699], [1.26, 5.745, 28.699], [5.614, 9.82, 28.696], [1.256, 9.819, 28.697], [5.6, 1.607, 28.689], [1.242, 1.608, 28.689], [7.813, 7.793, 29.091], [3.454, 7.793, 29.092], [7.771, 11.831, 29.065], [3.412, 11.83, 29.066], [7.78, 3.693, 29.037], [3.42, 3.692, 29.037]]}, "structure_relaxed_in_r2scan": {"lattice_angstrom": [[8.716, 0.0, 0.0], [0.0, 12.304, 0.0], [-4.377, 6.164, 47.144]], "species": ["Ga", "Ga", "Ga", "Ga", "Ga", "Ga", "Ga", "Ga", "Ga", "Ga", "Ga", "Ga", "Zr", "Zr", "Zr", "Zr", "Ga", "Ga", "Zr", "Zr", "Ga", "Ga", "Ga", "Ga", "Ga", "Ga", "Ga", "Ga", "Sb", "Sb", "Sb", "Sb", "Sb", "Sb", "Sb", "Sb", "Al", "Al", "Al", "Al", "Sb", "Sb", "Ga", "Ga", "Ga", "Ga", "Sb", "Sb", "Sb", "Al", "Sb", "Al", "Sb", "Al", "Sb", "Al", "Ga", "Sb", "Ga", "Sb", "Ga", "Sb", "Ga", "Sb", "Sb", "Al", "Sb", "Al", "Sb", "Al", "Sb", "Al", "Ga", "Sb", "Ga", "Sb", "Ga", "Sb", "Ga", "Sb", "Sb", "Al", "Sb", "Al", "Sb", "Al", "Sb", "Al", "Ga", "Sb", "Ga", "Sb", "Ga", "Sb", "Ga", "Sb", "Sb", "Sb", "Al", "Al", "Sb", "Sb", "Al", "Al", "Ga", "Ga", "Sb", "Sb", "Ga", "Ga", "Sb", "Sb", "Al", "Al", "Sb", "Sb", "Al", "Al", "Sb", "Sb", "Sb", "Sb", "Sb", "Sb", "Ga", "Ga", "Ga", "Ga", "Ga", "Ga", "Ga", "Ga", "Zr", "Zr", "Ga", "Ga", "Zr", "Zr", "Zr", "Zr", "Ga", "Ga", "Ga", "Ga", "Ga", "Ga", "Ga", "Ga", "Ga", "Ga", "Ga", "Ga", "Zr", "Zr", "Zr", "Zr", "Zr", "Zr", "Ga", "Ga", "Ga", "Ga", "Ga", "Ga", "Ga", "Ga", "Ga", "Ga", "Ga", "Ga", "Zr", "Zr", "Zr", "Zr", "Zr", "Zr", "Ga", "Ga", "Ga", "Ga", "Ga", "Ga", "Ga", "Ga", "Ga", "Ga", "Ga", "Ga", "Zr", "Zr", "Zr", "Zr", "Zr", "Zr", "Ga", "Ga", "Ga", "Ga", "Ga", "Ga", "Ga", "Ga", "Ga", "Ga", "Ga", "Ga", "Zr", "Zr", "Zr", "Zr", "Zr", "Zr"], "cartesian_positions_angstrom": [[1.229, 9.862, -16.269], [5.588, 9.863, -16.266], [1.231, 5.679, -16.224], [3.302, 7.785, -16.261], [7.663, 7.786, -16.26], [5.589, 5.682, -16.222], [3.476, 11.882, -16.192], [7.828, 11.882, -16.191], [1.332, 1.657, -16.18], [5.69, 1.655, -16.175], [3.467, 3.635, -16.106], [7.818, 3.633, -16.103], [7.738, 5.809, -14.353], [3.375, 5.811, -14.352], [3.345, 9.787, -14.322], [7.706, 9.788, -14.322], [5.51, 7.81, -14.312], [1.151, 7.81, -14.312], [3.6, 1.571, -14.234], [7.969, 1.566, -14.231], [1.264, 11.76, -14.169], [5.619, 11.763, -14.151], [1.276, 3.764, -13.956], [5.63, 3.769, -13.956], [3.49, 11.709, -12.23], [7.888, 11.716, -12.227], [5.046, 5.946, -12.089], [0.692, 5.945, -12.09], [5.938, 1.681, -12.024], [1.584, 1.662, -12.01], [7.157, 7.812, -11.976], [2.799, 7.814, -11.973], [4.325, 10.818, -9.825], [8.681, 10.811, -9.818], [0.065, 4.654, -9.8], [4.423, 4.654, -9.799], [6.561, 3.098, -9.804], [2.203, 3.097, -9.802], [6.528, 9.239, -9.768], [2.175, 9.242, -9.764], [6.582, 1.539, -7.634], [2.224, 1.538, -7.632], [0.036, 12.321, -7.621], [4.395, 12.32, -7.622], [8.692, 6.155, -7.618], [4.334, 6.155, -7.617], [6.505, 7.677, -7.615], [2.148, 7.677, -7.615], [8.716, 10.772, -5.448], [6.537, 9.228, -5.448], [8.716, 4.62, -5.448], [6.537, 3.076, -5.448], [4.358, 10.772, -5.448], [2.179, 9.228, -5.448], [4.358, 4.62, -5.448], [2.179, 3.076, -5.448], [8.716, 0.0, -3.269], [6.537, 7.684, -3.269], [8.716, 6.152, -3.269], [6.537, 1.532, -3.269], [4.358, 0.0, -3.269], [2.179, 7.684, -3.269], [4.358, 6.152, -3.269], [2.179, 1.532, -3.269], [8.716, 10.772, -1.09], [6.537, 9.228, -1.09], [8.716, 4.62, -1.09], [6.537, 3.076, -1.09], [4.358, 10.772, -1.09], [2.179, 9.228, -1.09], [4.358, 4.62, -1.09], [2.179, 3.076, -1.09], [8.716, 0.0, 1.09], [6.537, 7.684, 1.09], [8.716, 6.152, 1.09], [6.537, 1.532, 1.09], [4.358, 0.0, 1.09], [2.179, 7.684, 1.09], [4.358, 6.152, 1.09], [2.179, 1.532, 1.09], [8.716, 10.772, 3.269], [6.537, 9.228, 3.269], [8.716, 4.62, 3.269], [6.537, 3.076, 3.269], [4.358, 10.772, 3.269], [2.179, 9.228, 3.269], [4.358, 4.62, 3.269], [2.179, 3.076, 3.269], [8.716, 0.0, 5.448], [6.537, 7.684, 5.448], [8.716, 6.152, 5.448], [6.537, 1.532, 5.448], [4.358, 0.0, 5.448], [2.179, 7.684, 5.448], [4.358, 6.152, 5.448], [2.179, 1.532, 5.448], [8.71, 10.769, 7.617], [4.352, 10.769, 7.617], [6.537, 3.087, 7.617], [2.179, 3.087, 7.617], [4.362, 4.627, 7.628], [0.004, 4.627, 7.628], [6.536, 9.228, 7.626], [2.177, 9.228, 7.626], [8.682, 12.305, 9.785], [4.324, 12.305, 9.786], [6.496, 1.522, 9.778], [2.138, 1.522, 9.778], [4.389, 6.167, 9.803], [0.031, 6.167, 9.804], [6.575, 7.688, 9.81], [2.217, 7.688, 9.81], [6.527, 3.078, 11.933], [2.167, 3.078, 11.934], [4.411, 10.807, 11.971], [0.053, 10.807, 11.97], [2.19, 9.251, 11.976], [6.549, 9.251, 11.975], [4.319, 4.652, 11.995], [8.677, 4.654, 11.997], [7.158, 1.657, 14.145], [2.8, 1.657, 14.145], [5.925, 7.82, 14.185], [1.566, 7.824, 14.188], [5.049, 12.083, 14.264], [0.69, 12.084, 14.264], [3.487, 5.548, 14.399], [7.837, 5.547, 14.4], [1.252, 9.92, 16.122], [5.611, 9.919, 16.122], [1.246, 5.606, 16.325], [5.605, 5.606, 16.329], [3.59, 7.718, 16.398], [7.947, 7.719, 16.398], [5.489, 1.661, 16.479], [1.131, 1.661, 16.479], [3.33, 3.634, 16.491], [7.688, 3.634, 16.49], [7.706, 11.97, 16.516], [3.348, 11.969, 16.516], [3.44, 9.792, 18.266], [7.8, 9.792, 18.266], [5.671, 7.811, 18.342], [1.313, 7.811, 18.341], [7.813, 5.731, 18.357], [3.454, 5.731, 18.357], [3.283, 1.635, 18.429], [7.641, 1.635, 18.429], [1.209, 11.834, 18.39], [5.567, 11.833, 18.39], [5.568, 3.71, 18.436], [1.21, 3.71, 18.436], [7.774, 3.69, 20.257], [3.416, 3.69, 20.257], [7.818, 7.776, 20.196], [3.46, 7.776, 20.196], [7.769, 11.84, 20.209], [3.411, 11.84, 20.209], [5.616, 5.735, 20.61], [1.258, 5.735, 20.61], [5.618, 9.805, 20.594], [1.26, 9.805, 20.594], [5.593, 1.611, 20.618], [1.235, 1.611, 20.618], [5.61, 3.679, 22.426], [1.252, 3.679, 22.426], [5.618, 7.779, 22.411], [1.26, 7.779, 22.41], [5.612, 11.856, 22.411], [1.253, 11.856, 22.411], [7.791, 5.721, 22.78], [3.433, 5.721, 22.78], [7.793, 9.822, 22.774], [3.434, 9.821, 22.774], [7.788, 1.612, 22.77], [3.43, 1.612, 22.77], [7.796, 7.775, 24.653], [3.437, 7.775, 24.653], [7.773, 11.871, 24.653], [3.416, 11.87, 24.653], [7.791, 3.664, 24.654], [3.433, 3.664, 24.654], [5.616, 5.717, 24.653], [1.258, 5.716, 24.653], [5.612, 9.825, 24.653], [1.254, 9.825, 24.653], [5.608, 1.631, 24.653], [1.25, 1.631, 24.653], [7.791, 5.723, 26.527], [3.433, 5.723, 26.527], [7.792, 9.824, 26.531], [3.434, 9.824, 26.531], [7.789, 1.614, 26.537], [3.43, 1.614, 26.537], [5.618, 7.781, 26.896], [1.26, 7.782, 26.897], [5.612, 11.859, 26.896], [1.254, 11.859, 26.897], [5.611, 3.682, 26.882], [1.252, 3.682, 26.882], [5.616, 5.739, 28.697], [1.257, 5.74, 28.696], [5.619, 9.81, 28.712], [1.261, 9.809, 28.714], [5.593, 1.615, 28.689], [1.235, 1.616, 28.689], [7.818, 7.782, 29.108], [3.459, 7.782, 29.11], [7.771, 11.846, 29.1], [3.412, 11.846, 29.101], [7.776, 3.696, 29.053], [3.416, 3.696, 29.052]]}}], "notes_on_the_results": {"notes": ["the search could add or remove atoms at the chemical potentials given, as if from a reservoir, and the interface energy includes what that gained; had the two crystals been their only source, with pure elements left over or the alloy's proportions shifted, the same cells would give 1.07 J/m², or less if those elements reacted in turn"]}, "run_times": ["structure search with the learned potential PET-MAD, 2 runs (188 to 212 atoms): 1,049 to 1,680 s each on 16 vCPUs (AMD EPYC).", "r²SCAN relaxation in our DFT code, 2 runs (188 to 212 atoms): 280 to 367 s each on 60 vCPUs (AMD EPYC).", "r²SCAN single point in our DFT code (188 atoms): 646 s on 60 vCPUs (AMD EPYC).", "r²SCAN single point in our DFT code (212 atoms): 191 s on 60 vCPUs (Intel Xeon)."]}